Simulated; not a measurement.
{"formula": "Ca2MgZn3Al4", "space_group": "P-4m2", "property": "electric field gradients and quadrupole couplings", "method": {"name": "r²SCAN", "program": "dft", "known_error": "In our tests on 74 crystals, 83 quadrupole couplings of various elements lay typically 10% from the measured ones, and within 25% four times in five, though small ones can be far off."}, "notes": ["The gradients are for atoms at rest. Vzz is the tensor's principal value of largest size. A coupling is the size of eQVzz/h, for the isotope's tabulated quadrupole moment Q (Stone, IAEA, INDC(NDS)-0833, 2021). A site's number counts its element's sites in the structure's order."], "caution": "Some of these results are doubtful; see the notes after them.", "structure": {"cell": {"a": 4.144, "c": 11.733}, "sites": [["Ca", "2g", 0, 0.5, 0.2648], ["Mg", "1a", 0, 0, 0], ["Zn", "1b", 0.5, 0.5, 0], ["Zn", "2g", 0, 0.5, 0.6352], ["Al", "1c", 0.5, 0.5, 0.5], ["Al", "1d", 0, 0, 0.5], ["Al", "2g", 0, 0.5, 0.8492]], "relaxed_in": "r²SCAN", "starting_structure": "a calculated one from the Alexandria database"}, "values": {"sites": {"Ca": {"Vzz_1e21_V_per_m2": 1.25, "asymmetry": 0.47, "isotope": "43Ca", "quadrupole_coupling_size_MHz": 1.23, "highest_NQR_line_MHz": 0.258}, "Mg": {"Vzz_1e21_V_per_m2": -0.97, "asymmetry": 0.0, "isotope": "25Mg", "quadrupole_coupling_size_MHz": 4.68, "highest_NQR_line_MHz": 1.4}, "Zn1": {"Vzz_1e21_V_per_m2": -2.0, "asymmetry": 0.0, "isotope": "67Zn", "quadrupole_coupling_size_MHz": 5.9, "highest_NQR_line_MHz": 1.77}, "Zn2": {"Vzz_1e21_V_per_m2": -3.01, "asymmetry": 0.02, "isotope": "67Zn", "quadrupole_coupling_size_MHz": 8.87, "highest_NQR_line_MHz": 2.66}, "Al1": {"Vzz_1e21_V_per_m2": -1.22, "asymmetry": 0.0, "Vzz_axis": "along c", "isotope": "27Al", "quadrupole_coupling_size_MHz": 4.31, "highest_NQR_line_MHz": 1.29}, "Al2": {"Vzz_1e21_V_per_m2": -1.39, "asymmetry": 0.0, "Vzz_axis": "along c", "isotope": "27Al", "quadrupole_coupling_size_MHz": 4.91, "highest_NQR_line_MHz": 1.47}, "Al3": {"Vzz_1e21_V_per_m2": -2.34, "asymmetry": 0.41, "Vzz_axis": "along c (towards a neighbouring Zn)", "isotope": "27Al", "quadrupole_coupling_size_MHz": 8.3, "highest_NQR_line_MHz": 2.42}}}, "ground_state": {"method": "r²SCAN", "program": "dft", "energy_above_hull_meV_per_atom": 58, "magnetic_order": "none"}, "notes_on_the_results": {"notes": ["By Löwdin's projections, Al1's p orbital along the axis of Vzz holds 1.08 electrons, and the two across it 0.82 each on average; Al2's p orbital along the axis of Vzz holds 1.09 electrons, and the two across it 0.82 each on average; Al3's p orbital along the axis of Vzz holds 1.18 electrons, and the two across it 0.98 each on average. These counts move charge from anions to cations, so they compare only between sites with like neighbours, and to about 0.03 electron. In our tests such counts followed large changes of a gradient, but not always those of about 10%.", "At Ca, Mg, Zn1 and Zn2, a coarser mesh of k-points may change the gradient by up to a quarter, or by 0.04 × 10²¹ V/m² where it is small."]}, "run_times": {"this_property": ["r²SCAN single point with electric field gradients, 2 runs (10 atoms): 16 s (968 k-points) and 20 s (1,960 k-points) on 16 vCPUs (AMD EPYC).", "r²SCAN single point (10 atoms, 432 k-points): 28 s on 4 vCPUs (AMD EPYC).", "Together these used 11 vCPU-minutes."]}}